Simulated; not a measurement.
{"formula": "Zr4Zn3", "space_group": "P6/mmm", "property": "orbital make-up of the electronic states", "method": {"name": "r²SCAN, with Löwdin's projections of the states", "program": "our DFT code", "known_error": "In our tests on 61 crystals, our DFT code and VASP agreed within 0.05 eV on a centre and 1 point on a share nine times in ten, but another choice of orbitals often changes a share by 10 to 60% of itself, and typically moves a centre by 0.1 eV, or by 0.3 for an early metal's d and 0.7 for a metal's p."}, "notes": ["Our DFT code projects the states on free atoms' orbitals, made orthogonal by Löwdin's method, and our own script averages over energy, so counts and shares are approximate.", "A shell's centre is the mean energy of the middle 80% of its filled states, over all its element's atoms, and its marks are the means around their 10% and 90% points. Its count includes its share of the bonds, so a formally empty shell has one too.", "In our tests against measurement (in arXiv:1505.05245 and arXiv:2007.11150), r²SCAN put the d states of Zn and Cd 1.6 to 3.2 eV too high.", "Energies are from the Fermi level, and states are counted down to −17 eV. A shell may have gaps between its marks, so its centre is a mean and needn't be a level. Weight in a distant band can pull a mark far out, and the centre too.", "Densities of states are of both spins, and are converged to about 5%, except beside narrow peaks and in dips. Those at the Fermi level are averaged over about 0.1 eV, so beside a steep edge they take in its tail.", "The rest of the states lies in shells that aren't named, such as most elements' outer s, or in no orbital, as between the atoms. Most metals' empty p shells aren't projected on, so their neighbours' counts and shares take in part of that weight."], "caution": "The crystal's structure or ground state is in some doubt; see the notes after the results.", "values": {"filled_shells": {"Zr 4d": {"electrons_per_atom": 3.3, "centre_eV": -1.28, "lower_mark_eV": -3.6, "upper_mark_eV": -0.3}, "Zn 3d": {"electrons_per_atom": 9.9, "centre_eV": -7.06, "lower_mark_eV": -7.5, "upper_mark_eV": -6.7}}, "states_at_the_fermi_level_per_eV_per_atom": 0.87, "mean_states_per_eV_per_atom_in_ranges_from_the_fermi_level": {"−1.5 to 0 eV": 0.98, "−0.3 to 0 eV": 0.87, "0 to 0.3 eV": 0.86, "0 to 1.5 eV": 0.61}, "shares_at_the_fermi_level_percent": {"Zr 4d": 73, "Zn 3d": 1, "the rest": 26}, "states_at_the_fermi_level_per_eV_per_atom_of_its_element": {"Zr 4d": 1.11, "Zn 3d": 0.018}}, "structure": {"cell": {"a": 5.297, "c": 5.427}, "sites": [["Zr", "2c", "1/3", "2/3", 0], ["Zr", "2e", 0, 0, 0.2447], ["Zn", "3g", 0.5, 0, 0.5]], "relaxed_in": "r²SCAN", "starting_structure": "a calculated one, made by putting other elements into a structure from the Materials Project or the Crystallography Open Database and relaxing it with the learned potential PET-OMat"}, "ground_state": {"method": "r²SCAN", "program": "our DFT code", "energy_above_hull_meV_per_atom": 19, "magnetic_order": "antiferromagnetic"}, "notes_on_the_results": {"notes": ["Within 1.5 eV of the Fermi level the density of states, per eV and atom and averaged over about 0.1 eV, is highest (1.41) at −0.65 eV. It stays above half of that from −1.23 to +0.33 eV. Within 1.5 eV of the Fermi level it is lowest (0.45) at +0.80 eV.", "The remaining notes are on the crystal's structure and ground state.", "DFT often gives a metal weak moments that the real one lacks, so this one's may not be real."]}, "run_times": {"this_property": ["Our DFT code, r²SCAN single point with density of states (14 atoms, 8×8×8 k-mesh, 14×14×14 k-mesh for the density of states, spin-polarised): 89 s on 16 vCPUs (AMD EPYC)."]}}